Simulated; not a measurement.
{"material": "amorphous La₀.₈Hf₀.₂O₁.₃₇N₀.₁₅ on 4H-SiC", "family": "amorphous insulators on GaN and silicon carbide", "design": {"channel": "4H-SiC", "host": "La", "guest": "Hf", "share": 0.2, "nitrogen": 0.1}, "what": "one cell of amorphous La₀.₈Hf₀.₂O₁.₃₇N₀.₁₅", "formula": "Hf7La29N5O50", "method": "Quenched from the melt with the learned potential PET-MAD, which also gave the vibrations, and relaxed with its cell in r²SCAN (our DFT code). The gap with vibrations is from one snapshot, so its difference from the gap at rest is noisy. A gap is at Γ. It passes over one filled level for every 20 anions, and up to as many empty ones that are spread over fewer than ten atoms. The optical permittivity is from r²SCAN in VASP.", "check_against_measurements": {"summary": "Barriers for holes were compared with 18 photoemission values from three groups, mostly of simple oxides on GaN. A change of insulator within one group's values was 0.63 eV off, against 1.03 eV for predicting no change, but among the metal oxides alone it was hardly better than predicting no change. Barriers for electrons failed the same check (1.6 eV off, no better than no change), and oxynitrides, the interface's own dipole and the other properties are unchecked.", "properties": {"barrier for holes": {"bar": "missed, with an error in a change of 0.63 eV, where 0.5 was allowed and predicting no change gives 1.03", "least_change_taken_as_resolved": "0.65 eV"}}, "failed": {"barrier for electrons": "an error in a change of 1.63 eV, against a bar of 0.50 and 1.60 for predicting no change"}}, "known_limit": "Against 12 measured cases on GaN and SiC, ten of this method's conduction edges were within about 0.8 eV, as often high as low. MgO's was about 3 eV too low, and that of an oxide of Al and Ti 1.5 eV too high. So a change in the barrier for electrons between insulators was no better than predicting none.", "caveats": ["By our own rule, a cell is partly crystallised if its cations' strongest Bragg peak is over half a perfect crystal's. Glassy ones have 0.15 to 0.4 of it, and some lie between.", "The hybrid's gaps of these glasses can miss those of real films by about 2 eV either way. Silica's is 9.9 eV against a measured 8.9 (Afanas'ev and Stesmans, 2000), and MgO's barriers on GaN are 2.3 eV for holes and 0.1 for electrons, against a measured 1.2 and 2.8 (Supardan and colleagues, 2019)."], "quench_ps": 14.1, "partly_crystallised": true, "density_g_cm3": 6.796, "optical_permittivity_zz": 4.51, "gap_ev": {"r2scan": 3.303, "hse06": 4.119, "dielectric_dependent_pbe0": 4.636, "dielectric_dependent_pbe0_with_vibrations": 4.306}, "cations": {"Hf": {"anions_around": 5.429, "median_bond_angstrom": 2.095}, "La": {"anions_around": 6.448, "median_bond_angstrom": 2.475}}, "largest_force_left_ev_angstrom": 0.048, "structure_from_learned_potential": {"lattice_angstrom": [[11.48, 0.0, 0.0], [0.0, 11.48, 0.0], [0.0, 0.0, 11.48]], "sites_fractional": [["La", 0.6786, 0.7065, 0.9291], ["O", 0.6162, 0.9556, 0.6868], ["O", 0.9949, 0.3908, 0.045], ["Hf", 0.4728, 0.8726, 0.1478], ["La", 0.3383, 0.6538, 0.9212], ["N", 0.323, 0.4456, 0.4694], ["La", 0.5925, 0.9929, 0.4424], ["O", 0.4043, 0.3148, 0.1004], ["O", 0.4958, 0.7692, 0.8318], ["O", 0.1841, 0.7263, 0.3613], ["O", 0.404, 0.5586, 0.7153], ["La", 0.6815, 0.1635, 0.6728], ["O", 0.6876, 0.5944, 0.7369], ["O", 0.1635, 0.263, 0.2153], ["La", 0.5995, 0.6584, 0.3299], ["La", 0.9909, 0.6284, 0.3922], ["O", 0.7569, 0.3223, 0.5242], ["La", 0.888, 0.9771, 0.9188], ["Hf", 0.8012, 0.2153, 0.3998], ["O", 0.6704, 0.3671, 0.0541], ["O", 0.3365, 0.8296, 0.0288], ["La", 0.1473, 0.3248, 0.4194], ["O", 0.6261, 0.14, 0.9053], ["O", 0.3511, 0.9025, 0.2696], ["O", 0.842, 0.3083, 0.7822], ["O", 0.3346, 0.1953, 0.3978], ["N", 0.37, 0.5495, 0.1935], ["Hf", 0.5036, 0.4578, 0.1186], ["La", 0.8633, 0.4834, 0.6417], ["La", 0.203, 0.9898, 0.9184], ["La", 0.7967, 0.8142, 0.18], ["La", 0.1008, 0.8007, 0.6531], ["N", 0.5136, 0.5308, 0.9521], ["O", 0.9653, 0.9197, 0.5459], ["La", 0.2121, 0.4871, 0.6737], ["O", 0.0107, 0.4933, 0.7758], ["O", 0.2425, 0.3831, 0.8735], ["La", 0.414, 0.2666, 0.899], ["La", 0.0021, 0.6532, 0.9144], ["La", 0.8148, 0.4675, 0.1619], ["O", 0.5127, 0.1721, 0.5594], ["O", 0.855, 0.0243, 0.2141], ["O", 0.862, 0.3009, 0.2585], ["La", 0.001, 0.1047, 0.6262], ["O", 0.6024, 0.4614, 0.2681], ["O", 0.6439, 0.7839, 0.4956], ["O", 0.0655, 0.1259, 0.9473], ["O", 0.1384, 0.0124, 0.1824], ["La", 0.5257, 0.9686, 0.8702], ["La", 0.9891, 0.1814, 0.1416], ["La", 0.7944, 0.8453, 0.6326], ["O", 0.4208, 0.9293, 0.5302], ["O", 0.8041, 0.6256, 0.2992], ["O", 0.2752, 0.7517, 0.5841], ["O", 0.6167, 0.9151, 0.255], ["O", 0.4193, 0.701, 0.4108], ["Hf", 0.5506, 0.4986, 0.7838], ["La", 0.1995, 0.4362, 0.1112], ["La", 0.3168, 0.1028, 0.6004], ["La", 0.481, 0.7484, 0.6265], ["O", 0.177, 0.6676, 0.792], ["O", 0.1614, 0.2468, 0.63], ["N", 0.4719, 0.0341, 0.0813], ["O", 0.8333, 0.6456, 0.0445], ["O", 0.1889, 0.9762, 0.4733], ["O", 0.0354, 0.4664, 0.5247], ["N", 0.5826, 0.3292, 0.7866], ["O", 0.8571, 0.7894, 0.8228], ["O", 0.8504, 0.0408, 0.7395], ["O", 0.0558, 0.856, 0.9751], ["La", 0.6667, 0.1005, 0.1336], ["Hf", 0.2986, 0.8464, 0.433], ["Hf", 0.7221, 0.284, 0.911], ["La", 0.3112, 0.1198, 0.2143], ["O", 0.9803, 0.798, 0.2587], ["O", 0.7099, 0.9074, 0.0034], ["O", 0.6393, 0.1782, 0.3276], ["O", 0.1576, 0.6283, 0.0425], ["O", 0.3636, 0.0891, 0.8123], ["O", 0.9791, 0.1719, 0.4256], ["La", 0.4912, 0.3212, 0.4255], ["Hf", 0.2975, 0.5763, 0.3533], ["O", 0.8292, 0.176, 0.0055], ["La", 0.038, 0.3137, 0.8648], ["O", 0.5849, 0.7243, 0.1299], ["La", 0.0098, 0.9754, 0.3552], ["La", 0.1637, 0.7988, 0.1546], ["O", 0.1378, 0.9838, 0.7302], ["O", 0.9263, 0.6798, 0.5789], ["O", 0.7712, 0.0704, 0.5026], ["O", 0.1382, 0.5032, 0.2976]]}, "structure_after_r2scan": {"lattice_angstrom": [[11.434, 0.277, 0.455], [0.277, 10.932, 0.158], [0.455, 0.158, 12.044]], "sites_fractional": [["La", 0.6984, 0.703, 0.924], ["O", 0.6077, 0.943, 0.6869], ["O", 0.0099, 0.424, 0.0187], ["Hf", 0.4667, 0.8417, 0.1491], ["La", 0.3411, 0.6643, 0.9246], ["N", 0.3111, 0.4332, 0.4583], ["La", 0.5869, 0.9555, 0.4088], ["O", 0.3943, 0.3209, 0.1275], ["O", 0.5, 0.7839, 0.8556], ["O", 0.1755, 0.731, 0.3831], ["O", 0.4397, 0.5607, 0.7225], ["La", 0.6458, 0.1693, 0.6261], ["O", 0.6846, 0.6287, 0.7292], ["O", 0.1371, 0.2558, 0.232], ["La", 0.6147, 0.6339, 0.334], ["La", 0.9597, 0.6011, 0.3881], ["O", 0.6927, 0.2893, 0.465], ["La", 0.9015, 0.974, 0.8836], ["Hf", 0.7913, 0.1798, 0.3631], ["O", 0.7303, 0.4578, 0.9198], ["O", 0.3202, 0.831, 0.0524], ["La", 0.1362, 0.311, 0.4196], ["O", 0.6102, 0.1906, 0.9521], ["O", 0.3616, 0.8933, 0.2851], ["O", 0.9085, 0.3246, 0.7708], ["O", 0.3196, 0.1722, 0.3878], ["N", 0.3379, 0.5742, 0.1896], ["Hf", 0.482, 0.4906, 0.1191], ["La", 0.8908, 0.5175, 0.675], ["La", 0.2144, 0.9815, 0.9217], ["La", 0.8302, 0.8189, 0.1666], ["La", 0.0934, 0.7879, 0.6627], ["N", 0.4726, 0.4847, 0.9489], ["O", 0.9538, 0.9546, 0.6249], ["La", 0.2695, 0.4837, 0.6548], ["O", 0.0747, 0.5608, 0.7356], ["O", 0.2598, 0.39, 0.8416], ["La", 0.4054, 0.2731, 0.933], ["La", 0.0228, 0.6397, 0.9216], ["La", 0.8141, 0.4534, 0.1168], ["O", 0.4693, 0.193, 0.5585], ["O", 0.8451, 0.0299, 0.246], ["O", 0.851, 0.2829, 0.2306], ["La", 0.9685, 0.1643, 0.6386], ["O", 0.5997, 0.4454, 0.2319], ["O", 0.6502, 0.7599, 0.4922], ["O", 0.195, 0.1774, 0.0083], ["O", 0.1258, 0.9964, 0.2419], ["La", 0.5488, 0.9894, 0.8739], ["La", 0.9987, 0.139, 0.142], ["La", 0.7849, 0.8438, 0.6236], ["O", 0.4219, 0.9191, 0.5302], ["O", 0.8068, 0.6036, 0.2649], ["O", 0.2816, 0.7161, 0.5927], ["O", 0.6208, 0.8412, 0.2462], ["O", 0.4203, 0.6814, 0.4006], ["Hf", 0.5811, 0.4919, 0.8027], ["La", 0.1866, 0.4279, 0.1256], ["La", 0.3064, 0.0987, 0.6099], ["La", 0.4979, 0.753, 0.6494], ["O", 0.1763, 0.7894, 0.8364], ["O", 0.1557, 0.2537, 0.6258], ["N", 0.4843, 0.0081, 0.0839], ["O", 0.8501, 0.657, 0.0372], ["O", 0.1778, 0.9502, 0.5168], ["O", 0.9654, 0.4322, 0.517], ["N", 0.6243, 0.3266, 0.7555], ["O", 0.8813, 0.7713, 0.8083], ["O", 0.7872, 0.1148, 0.7698], ["O", 0.0152, 0.9168, 0.0376], ["La", 0.6661, 0.0974, 0.115], ["Hf", 0.3037, 0.8304, 0.4493], ["Hf", 0.7542, 0.2706, 0.867], ["La", 0.3027, 0.1095, 0.2119], ["O", 0.9708, 0.7903, 0.286], ["O", 0.7272, 0.911, 0.9914], ["O", 0.6198, 0.1422, 0.3048], ["O", 0.1587, 0.6341, 0.044], ["O", 0.3708, 0.0799, 0.8131], ["O", 0.9564, 0.1628, 0.4321], ["La", 0.483, 0.3009, 0.3908], ["Hf", 0.2855, 0.5762, 0.3534], ["O", 0.8512, 0.1801, 0.991], ["La", 0.0868, 0.2939, 0.8666], ["O", 0.5565, 0.6734, 0.0962], ["La", 0.0034, 0.9522, 0.4056], ["La", 0.16, 0.7894, 0.1797], ["O", 0.0741, 0.0796, 0.809], ["O", 0.9375, 0.7025, 0.5564], ["O", 0.7582, 0.0252, 0.4791], ["O", 0.1272, 0.5016, 0.3063]]}, "run_times": ["r²SCAN and HSE06 on the channel's crystal in our DFT code (8 atoms): 8 s on 16 vCPUs (Intel Xeon).", "melt, quench and vibrations of the glass with PET-MAD, 6 runs (91 atoms): 1,690 to 2,629 s each on 4 vCPUs (AMD EPYC).", "r²SCAN relaxation of the glass in our DFT code, 6 runs (91 atoms): 607 to 926 s each on 16 vCPUs (AMD EPYC, Intel Xeon).", "levels of the glass in our DFT code, once with HSE06 and twice with dielectric-dependent PBE0, 6 runs (91 atoms): 350 to 591 s each on 16 vCPUs (AMD EPYC, Intel Xeon).", "melt and quench of the insulator on the channel with PET-MAD, 10 runs (268 atoms): 697 to 2,381 s each on 16 vCPUs (AMD EPYC, Intel Xeon).", "r²SCAN relaxation of the stack in our DFT code, 10 runs (364 atoms): 300 to 1,022 s each on 16 vCPUs (AMD EPYC)."]}